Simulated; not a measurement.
{"formula": "AlAs", "space_group": "F-43m", "property": "the optical frequencies, with the atoms that move in each", "method": {"name": "lattice dynamics at Γ, starting from the crystal as relaxed in BEEF-vdW", "program": "VASP 6.6.1", "run_in": "BEEF-vdW", "as_run": ["VASP calculated the vibrations at Γ from displacements in BEEF-vdW, for the relaxed crystal."], "in_general": "The harmonic frequencies at the zone centre of the primitive cell are calculated in the ground state's own method and magnetic order, for a metal or an insulator. They leave out the longitudinal shift, anharmonicity and the rest of the zone, so they can't show that a crystal is stable. Against 15 or more crystals' measurements, r²SCAN's and HSE06's highest frequency was typically 2 or 3% off, more if soft. Our DFT code gives the force constants, or VASP the forces on displaced atoms, from which our own scripts take them. The scripts impose the crystal's symmetry and the acoustic sum rule, and find the modes."}, "notes": ["VASP calculated the vibrations at Γ from displacements in BEEF-vdW, for the relaxed crystal."], "values": {"lowest_optical_vibration_at_Γ_in_cm⁻¹": 346, "highest_vibration_at_Γ_without_the_longitudinal_shift_in_cm⁻¹": 346}, "structure": {"cell": {"a": 5.741}, "sites": [["Al", "4a", 0, 0, 0], ["As", "4c", 0.25, 0.25, 0.25]], "relaxed_in": "BEEF-vdW", "starting_structure": "a measured one from the Crystallography Open Database"}, "notes_on_the_results": {"notes": ["Optical vibrations at Γ in cm⁻¹: 346 (×3). Its kinetic energy is 74% Al and 26% As. In a polar crystal these are the transverse frequencies.", "Each element's frequency in cm⁻¹, if one of its atoms moved in every primitive cell, all in step, with the other atoms held, as a root mean square over sites and directions: Al 297 and As 178. The root mean square of all the frequencies at Γ, with the three acoustic ones as zero, is 245 cm⁻¹."]}, "run_times": {"this_calculation": ["VASP, BEEF-vdW forces in one displaced cell for Γ phonons, 2 runs (2 atoms, 7×7×7 k-mesh): 22 to 23 s each on 16 vCPUs (AMD EPYC)."]}}